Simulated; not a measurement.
{"formula": "Ti2OF5", "space_group": "P3_221", "property": "orbital make-up of the electronic states", "method": {"name": "r²SCAN+U (U = 1.4 eV on Ti), with Löwdin's projections of the states", "program": "our DFT code", "known_error": "In our tests on eleven compounds of Cr to Ni, VASP's U, which acts on other orbitals than our DFT code's, gave the d states 1 to 9 points more of the valence edge, in one made the lowest empty state another band's, and moved the d states' centre up by up to 0.4 eV and the anion's p down by up to 0.6 in the five where those were compared, while another choice of orbitals often changes a share by 10 to 60% of itself."}, "notes": ["Our DFT code projects the states on free atoms' orbitals, made orthogonal by Löwdin's method, and our own script averages over energy, so counts and shares are approximate.", "A shell's centre is the mean energy of the middle 80% of its filled states, over all its element's atoms, and its marks are the means around their 10% and 90% points. Its count includes its share of the bonds, so a formally empty shell has one too.", "What a shell has below the lowest energy that is counted, as in the 2s bands of N, O and F, is left out, so its count can be short.", "Energies are from the valence-band top, and states are counted down to −12 eV. A shell may have gaps between its marks, so its centre is a mean and needn't be a level. Weight in a distant band can pull a mark far out, and the centre too.", "The U lowers the filled states of the shell that it acts on and raises the empty ones, so these figures depend on its size.", "The shares of the highest filled and the lowest empty state are means over any states that are degenerate with them. Those within 0.3 eV can differ, since a flatter band nearby can outweigh that state.", "The rest of the states lies in shells that aren't named, such as most elements' outer s, or in no orbital, as between the atoms. Most metals' empty p shells aren't projected on, so their neighbours' counts and shares take in part of that weight.", "The remaining notes are on the crystal's structure and ground state.", "In our tests on five chlorides and bromides, the gap in r²SCAN with a U was up to 1.5 eV too narrow. We have tested no fluoride, whose gap may be several eV too narrow.", "r²SCAN+U can choose the wrong magnetic order, or give one to a crystal that really has none.", "A U can give moments to a compound with one d electron that really has none, as it does the metal SrVO₃, and VO₂, whose ions really pair."], "caution": "The crystal's structure or ground state is in some doubt; see the notes after the results.", "structure": {"cell": {"a": 5.374, "c": 13.504}, "sites": [["Ti", "6c", 0.0156, 0.3227, 0.0788], ["O", "3a", 0.867, 0, "2/3"], ["F", "3b", 0.7703, 0, "1/6"], ["F", "6c", 0.1223, 0.681, 0.5067], ["F", "6c", 0.2372, 0.6831, 0.0039]], "relaxed_in": "r²SCAN+U (U = 1.4 eV on Ti)", "starting_structure": "a guess, made by putting other elements into another crystal's structure, and relaxing or resizing it with learned potentials"}, "values": {"filled_shells": {"Ti 3d": {"electrons_per_atom": 1.9, "centre_eV": -5.21, "lower_mark_eV": -8.1, "upper_mark_eV": -0.2}, "O 2p": {"electrons_per_atom": 4.7, "centre_eV": -4.57, "lower_mark_eV": -6.4, "upper_mark_eV": -3.8}, "F 2p": {"electrons_per_atom": 5.6, "centre_eV": -6.46, "lower_mark_eV": -8.0, "upper_mark_eV": -5.2}}, "shares_within_0.3_eV_of_the_valence_band_top_percent": {"Ti 3d": 89, "F 2p": 9, "O 2p": 1, "the rest": 2}, "shares_within_0.3_eV_of_the_conduction_band_bottom_percent": {"Ti 3d": 92, "O 2p": 4, "F 2p": 3, "the rest": 1}, "shares_of_the_highest_filled_state_percent": {"Ti 3d": 86, "F 2p": 12, "the rest": 2}, "shares_of_the_lowest_empty_state_percent": {"Ti 3d": 97, "O 2p": 1, "F 2p": 1}, "other_spins_edge_below_the_valence_band_top_eV": 3.76, "other_spins_edge_above_the_conduction_band_bottom_eV": 0.45, "top_and_bottom_have_opposite_spins": false}, "ground_state": {"method": "r²SCAN+U", "program": "our DFT code", "energy_above_hull_meV_per_atom": 21, "magnetic_order": "ferromagnetic", "kind_of_order_is_decided_in_this_method": false}, "notes_on_the_results": {"notes": ["The remaining notes are on the crystal's structure and ground state.", "The search of magnetic orders also led to another form, with space group C2 and 13.80 Å³ per atom, which is 5 meV per atom lower.", "Another structure of this formula, one built by analogy with a form of V₂OF₅, in space group P2_1, lies 11 meV per atom below the crystal.", "The magnetic order is undecided, since the lowest states are too close to rank with confidence.", "The gap depends on the order: in r²SCAN+U and on the same k-points, another state, with opposed spins and no net moment, has no gap."]}, "run_times": {"this_property": ["Our DFT code, r²SCAN+U single point with density of states (24 atoms, 147 k-points, 576-point k-mesh for the density of states, spin-polarised): 1.8 min on 16 vCPUs (AMD EPYC)."]}}